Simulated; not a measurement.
{"formula": "ScMo2B2", "space_group": "P4/mbm", "property": "relaxed structure and formation energy", "method": {"name": "r²SCAN", "program": "dft", "known_error": "On alloys and other crystals with few anions or none in our tests, it missed measured formation enthalpies by 0.05 eV per atom and volumes by 1.5% on average. Its competing phases and elements may have used any of our builds. Put on one zero, their energies agreed within 0.13 meV per atom in nine of ten, but about one magnetic run in fifty ended in another state."}, "notes": ["A learned potential took the relaxation's first steps, and DFT finished it. No distortion of lower symmetry was looked for, except any that an order of spins or orbitals brings, so the crystal may be unstable against one.", "The hull is built from a list of measured and predicted phases of these elements, in the same method. Most of those were relaxed by a learned potential and then loosely by DFT, which in a few left the potential's cell as it was.", "In our tests the cohesive energies of 22 transition metals missed by 0.4 eV per atom on average, and a compound carries its elements' errors in proportion.", "The states at the Fermi level are averaged over about 0.1 eV.", "The formation energy is relative to hcp Sc (ferromagnetic in r²SCAN, unlike the real metal; the moments lower that metal by about 40 meV per Sc atom), bcc Mo and α-rhombohedral B.", "Our list of phases has no other structure of this formula, so none was compared."], "structure": {"cell": {"a": 6.103, "c": 3.191}, "sites": [["Sc", "2a", 0, 0, 0], ["Mo", "4h", 0.1719, 0.6719, 0.5], ["B", "4g", 0.3938, 0.8938, 0]], "relaxed_in": "r²SCAN", "before_relaxation": {"source": "a calculated one from the Alexandria database", "space_group": "P4/mbm", "cell": {"a": 6.129, "c": 3.201}, "sites": [["Sc", "2a", 0, 0, 0], ["Mo", "4h", 0.1721, 0.6721, 0.5], ["B", "4g", 0.3939, 0.8939, 0]]}}, "values": {"formation_energy_eV_per_atom": -0.46, "energy_above_hull_meV_per_atom": 82, "cohesive_energy_eV_per_atom": 5.99, "band_gap_eV": 0.0, "states_at_fermi_level_per_eV_per_atom": 0.34, "unenhanced_sommerfeld_coefficient_mJ_per_K2_per_mol_of_atoms": 0.8, "density_g_per_cm3": 7.22, "volume_Å3_per_atom": 11.89, "magnetic_order": "none", "dimensions_of_bonding": 3, "is_polar": false, "nearest_neighbours_Å": {"B–B": 1.83, "Mo–B": 2.36, "Sc–B": 2.49}, "neighbours": {"Sc": "4 B at 2.49 Å, 8 Mo at 2.77 Å and 2 Sc at 3.19 Å", "Mo": "6 B (4 at 2.36 and 2 at 2.49 Å), 4 Sc at 2.77 Å and 7 Mo (1 at 2.97, 2 at 3.19 and 4 at 3.20 Å)", "B": "1 B at 1.83 Å, 6 Mo (4 at 2.36 and 2 at 2.49 Å) and 2 Sc at 2.49 Å"}, "lowest_mixture_of_other_formulas": [{"formula": "ScB2", "space_group": "P6/mmm", "share_of_atoms": 0.6, "formation_energy_eV_per_atom": -0.903, "structure_is_from": "the Materials Project"}, {"formula": "Mo", "share_of_atoms": 0.4}], "energy_above_that_mixture_meV_per_atom": 82}, "notes_on_the_results": {"notes": ["No lower state came from starting with parallel spins."]}, "run_times": {"relaxation_and_ground_state": ["The learned potential PET-MAD, first guess at the structure, which DFT may not use (10 atoms): 12 s on 4 vCPUs (Intel Xeon).", "r²SCAN single point, 5 runs (10 atoms): from 4 s (72 k-points, spin-polarised) to 7 s (704 k-points) on 4 vCPUs (AMD EPYC), summing to 27 s.", "r²SCAN relaxation (10 atoms, 300 k-points, 7 steps): 7 s on 4 vCPUs (AMD EPYC).", "r²SCAN relaxation (10 atoms, 704 k-points, 4 steps): 9 s on 16 vCPUs (AMD EPYC).", "r²SCAN single point with band energies (10 atoms, 384 k-points, bands at 188 k-points): 5 s on 16 vCPUs (AMD EPYC).", "Together these used 6.8 vCPU-minutes."]}}